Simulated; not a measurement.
{"title": "SiF₄ leaving (*Ge)SiF₃, with a neighbour's F, on Si(100)-(2×1), with one F on each dimer atom (after 2 F₂)", "sort": "elimination of a saturated product", "process": "chemical etching, by neutral molecules or atoms in a vacuum, with no ions, light or solvent", "equation": "(*Ge)SiF₃ + *Ge–F → *Ge + *Ge + SiF₄(g)", "notation": "A star marks an atom that is bound to the rest of the solid, a dot a dangling bond, and (g) one molecule or atom in the gas.", "surface": "Si(100)-(2×1), with one F on each dimer atom. Ge took the place of three of the Si atoms that bind the reacting atom to the solid. The surface had already been through (*Ge)₂(*GeF)SiF + F₂(g) → (*Ge)₂SiF₂ + *GeF₂. Then came (*Ge)₂SiF₂ + F₂(g) → (*Ge)SiF₃ + *GeF. Each earlier step gave the lowest such product that a search found, whatever its barrier.", "series": [{"series": "A surface atom takes a neighbour's end group (the surface: Si(100)-(2×1), with one F on each dimer atom; the site: 1; the atom's end groups: F₃; the atom's bonds to the solid: 1; the earlier steps: 2 × F₂; the group that moves: F)", "what_changes": "the atom's replaced neighbours", "here": "3 Ge"}, {"series": "A surface atom takes a neighbour's end group (the surface: Si(100)-(2×1), with one X on each dimer atom; the site: 1; the atom's end groups: X₃; the atom's bonds to the solid: 1; the earlier steps: 2 × X₂; the atom's replaced neighbours: 3 Ge; the group that moves: X)", "what_changes": "the halogen X", "here": "F"}], "method": {"slab": "The slab was cut from the bulk crystal, with 7 atomic layers and an H-capped back. The lowest 2 layers and their H are held. For this record DFT relaxed all but the 32 held atoms of the slab's 84 (Ge₃Si₅₃H₁₆F₁₂), in a periodic cell of 10.87 by 10.87 Å at 90° (1.18 nm²) that is 25 Å high.", "dft": "Plane-wave PAW DFT, with a cutoff of 570 eV (around which the plane waves fade out), a 2×2 mesh of k-points shifted from Γ by 0.5 and 0.5 of a step, Gaussian smearing of 0.01 eV and a dipole correction. Each gas is one molecule in a box, at the same cutoff. Structures were converged on r²SCAN+rVV10's own forces, to 0.03 eV/Å unless a doubt says otherwise, by our optimiser, in which a learned potential only chooses the next point. Each energy is then a single point with a search for lower electronic states, magnetic ones included. The values in HSE06-D3(BJ), rev-vdW-DF2 and RPBE are such single points on r²SCAN+rVV10's structures, and not those methods' own minima or saddles. RPBE has no dispersion term, so can put a state that dispersion binds, as it does a large adsorbed molecule, far too high.", "search": "Paths were searched with the potential PET-MAD (PET-MAD-S 1.6, learned from r²SCAN without spin), with D3(BJ) added. From 3 choices of reacting atoms it relaxed 106 poses with the bonds half made, tried to climb from 13 of them to saddles, and drove the bonds from 10 other starts, and found 21 paths, repeats included. 5 of the lowest paths were then tried in DFT. The record gives the lowest, preferring those without side reactions. Each saddle has a negative curvature in DFT, and was followed down on both sides. A lower path, or another reaction altogether, may exist. Beside those counts, a second search from 30 new starts, with another learned potential, offered DFT two further paths. The path that is given came from it. The lowest product was also sought by a second search, from new starts.", "clusters": "A value “on a cluster” is the slab's in HSE06-D3(BJ), plus the named method's less HSE06-D3(BJ)'s on H18F4Ge2Si10, which is cut from each structure around the reacting atoms, with H on its 18 cut bonds. A gas is its own cluster. Those runs are the DFT code's, all-electron and scalar-relativistic, with the functionals in x2c-TZVPPall with added diffuse functions, and with no counterpoise correction. Whatever the cluster leaves out, such as most of a molecule's binding by dispersion, stays the hybrid's. As a test of the cut, the change from r²SCAN+rVV10 to HSE06-D3(BJ) in the barrier differs by 0.03 eV between cluster and slab, or 5% of that value.", "zero_point_terms": "They are harmonic, from the vibrations of 13 atoms at and around the reacting bonds, with all the others held."}, "known_errors": ["Against seven measured activation energies of eliminations from silanes, halodisilanes and germanes in the gas, r²SCAN+rVV10 with zero-point terms was off by 0.18 eV on average (8%), and missed our mark on the changes between like reactions (0.28 eV off, or about 100% of their mean size). On those molecules ωB97M-V (7%) and CCSD(T) (5%) met our marks. Taking SiF₂, SiCl₂, GeCl₂ or GeBr₂ out of a whole dimer on a perfect (100) terrace needed about twice the energy that their measured desorption temperatures imply (2.1 eV or 93% more, for an assumed prefactor of 10¹⁴ per second), which missed our mark, so a real face probably loses them by another route.", "In a random 44 steps with a whole barrier, a harder search from another seed moved that by a mean 0.04 eV (3%), and lowered no highest saddle by over 0.05 eV, but in two it found only a barrier 0.3 or 0.5 eV (5 or 48%) higher. Of eight with a partial or stray path, it lowered one by 1.05 eV (75% of those barriers' mean). Of 11 with no barrier, it gave a saddle in one. ", "Energies are electronic ones, extrapolated to no smearing, with no zero-point, thermal or entropy terms and no spin–orbit coupling. They hold for this slab and coverage, and the slab's size wasn't varied for this case.", "A surface that earlier steps prepared may not be in its lowest form. ", "The earlier steps leave the group in a pit, where its neighbours' new atoms can press on it, and its leaving relieves that strain. "], "reacting_bonds": {"mechanism_searched": "The reacting Si atom takes F from a nearby atom, and leaves. The two atoms that lose a bond are free to join.", "site_and_mechanism": "from a nearby atom", "bonds_to_form": ["Si49–F84"], "bonds_to_break": ["Ge48–F84", "Si49–Ge41"], "pairs_that_the_search_drew_together": ["Ge48–Ge41"]}, "outcome": "One saddle was found on the path.", "values": [{"quantity": "barrier", "definition": "The energy of the saddle less that of the surface before the step.", "eV": {"r²SCAN+rVV10": 0.58, "HSE06-D3(BJ)": 0.62, "rev-vdW-DF2": 0.5, "RPBE": 0.45, "ωB97M-V on a cluster": 0.65}, "agreement": "The slab's 3 methods with dispersion span 0.12 eV, or 21% of r²SCAN+rVV10's value.", "zero_point_term_to_add_eV": {"r²SCAN+rVV10": -0.01}}, {"quantity": "reverse barrier", "definition": "The energy of the saddle less that of the path's end.", "eV": {"r²SCAN+rVV10": 1.09, "HSE06-D3(BJ)": 1.19, "rev-vdW-DF2": 1.25, "RPBE": 1.67, "ωB97M-V on a cluster": 0.94}, "agreement": "The slab's 3 methods with dispersion span 0.16 eV, or 15% of r²SCAN+rVV10's value.", "zero_point_term_to_add_eV": {"r²SCAN+rVV10": -0.01}}, {"quantity": "reaction energy", "definition": "The energy of the products apart less that of the surface before the step. It's negative where the step releases energy. The surface after is the lowest of 2 relaxed forms.", "eV": {"r²SCAN+rVV10": -0.09, "HSE06-D3(BJ)": -0.2, "rev-vdW-DF2": -0.44, "RPBE": -1.48, "ωB97M-V on a cluster": 0.08}, "agreement": "The slab's 3 methods with dispersion agree on the sign, and span 0.35 eV. RPBE, without dispersion, has the same sign as r²SCAN+rVV10. ωB97M-V on a cluster has the opposite sign to r²SCAN+rVV10.", "zero_point_term_to_add_eV": {"r²SCAN+rVV10": -0.02}}, {"quantity": "reaction energy before anything leaves", "definition": "The energy of the path's end less that of the surface before the step.", "eV": {"r²SCAN+rVV10": -0.51, "HSE06-D3(BJ)": -0.57, "rev-vdW-DF2": -0.75, "RPBE": -1.22, "ωB97M-V on a cluster": -0.29}, "agreement": "The slab's 3 methods with dispersion agree on the sign, and span 0.24 eV, or 47% of r²SCAN+rVV10's value. RPBE, without dispersion, has the same sign as r²SCAN+rVV10.", "zero_point_term_to_add_eV": {"r²SCAN+rVV10": 0.0}}, {"quantity": "desorption energy of what leaves", "definition": "The energy of the products apart less that of the path's end. It includes the surface's relaxation afterwards, and no barrier to it was searched for.", "eV": {"r²SCAN+rVV10": 0.42, "HSE06-D3(BJ)": 0.38, "rev-vdW-DF2": 0.3, "RPBE": -0.25, "ωB97M-V on a cluster": 0.37}, "agreement": "The slab's 3 methods with dispersion agree on the sign, and span 0.12 eV, or 29% of r²SCAN+rVV10's value. RPBE, without dispersion, has the opposite sign to r²SCAN+rVV10.", "zero_point_term_to_add_eV": {"r²SCAN+rVV10": -0.02}}], "rate_constants": {"about": "log₁₀ of rates in s⁻¹ over one saddle at one site, by harmonic transition-state theory. Each takes its method's energies, and r²SCAN+rVV10's quantum vibrations of the atoms that the zero-point terms cover, with those under 50 cm⁻¹ raised to that. The spread is that of the methods with dispersion. It isn't the whole error, since tunnelling, other paths, anharmonic motion and the other atoms' entropy are left out. None is given where a barrier is too low for the theory, or from a molecule that the method binds by under 3kT. They haven't been checked against measurements, and aren't rates of growth or etching.", "tables": [{"of": "From the surface before the step over the saddle.", "rates": [{"celsius": 25, "log10_per_second": {"r²SCAN+rVV10": 3.1, "HSE06-D3(BJ)": 2.5, "rev-vdW-DF2": 4.5, "RPBE": 5.4, "ωB97M-V on a cluster": 2.0}, "spread_in_decades": 2.5}, {"celsius": 250, "log10_per_second": {"r²SCAN+rVV10": 7.4, "HSE06-D3(BJ)": 7.0, "rev-vdW-DF2": 8.2, "RPBE": 8.6, "ωB97M-V on a cluster": 6.7}, "spread_in_decades": 1.5}, {"celsius": 600, "log10_per_second": {"r²SCAN+rVV10": 9.6, "HSE06-D3(BJ)": 9.4, "rev-vdW-DF2": 10.1, "RPBE": 10.4, "ωB97M-V on a cluster": 9.2}, "spread_in_decades": 0.9}]}, {"of": "Backwards from the path's end over the saddle.", "rates": [{"celsius": 25, "log10_per_second": {"r²SCAN+rVV10": -6.9, "HSE06-D3(BJ)": -8.6, "rev-vdW-DF2": -9.5, "RPBE": null, "ωB97M-V on a cluster": -4.3}, "spread_in_decades": 5.2}, {"celsius": 250, "log10_per_second": {"r²SCAN+rVV10": 0.9, "HSE06-D3(BJ)": 0.0, "rev-vdW-DF2": -0.5, "RPBE": null, "ωB97M-V on a cluster": 2.4}, "spread_in_decades": 2.9}, {"celsius": 600, "log10_per_second": {"r²SCAN+rVV10": 5.1, "HSE06-D3(BJ)": 4.5, "rev-vdW-DF2": 4.2, "RPBE": null, "ωB97M-V on a cluster": 6.0}, "spread_in_decades": 1.8}]}]}, "notes": ["A separate search over sites and conformers found no product of this equation alone that lies more than 0.05 eV below this path's."], "states": {"about": "All of these are r²SCAN+rVV10's, unless a key names another method. An atom's number is its place in the cell, and a bonded neighbour is any atom within about 1.3 times the sum of the covalent radii, which at a saddle can be a mere contact. Energies count from the surface before the step, with any arriving gas far away. An imaginary wavenumber is from DFT's curvature along a direction that the optimiser's model gave, so its size is a lower limit. Bader's charges are left out where their basins were doubtful, and on a slab with covalent bonds between like atoms, where their signs can mislead. Löwdin's are on another scale, and are too positive by the electrons that their orbitals miss, as their mean shows. A slab's gap and edges are those of the whole thin slab at its k-points, surface states and underside included, so they aren't the material's own. Those points omit Γ, so they can overstate even the slab's gap, and serve only to compare states. Where a molecule has no bound empty level, its LUMO is a state of its box. The dipole is the whole cell's, and is positive where its positive end is on top.", "in_order": [{"state": "the surface before the step", "is": "a minimum", "energy_eV": 0.0, "lengths_Å": {"Si49–F84": 2.3, "Ge48–F84": 1.84, "Si49–Ge41": 2.37, "Ge48–Ge41": 4.13}, "bonded_neighbours_Å": {"Ge41": "Si49 2.37, Si50 2.39, Si34 2.39, Si37 2.40", "Ge48": "F84 1.84, Si36 2.37, Si56 2.37, Si33 2.41", "Si49": "F73 1.56, F83 1.60, F81 1.60, Ge41 2.37", "F84": "Ge48 1.84"}, "loewdin_charges_e": {"Ge41": -0.21, "Ge48": 0.41, "Si49": 1.73, "F84": -0.47, "mean of all atoms": 0.04}, "gap_eV": {"r²SCAN+rVV10": 1.61, "HSE06-D3(BJ)": 2.06}, "band_edges_from_the_vacuum_eV": {"r²SCAN+rVV10": {"highest_filled": -7.04, "lowest_empty": -5.44}, "HSE06-D3(BJ)": {"highest_filled": -7.43, "lowest_empty": -5.37}}, "dipole_e_Å": -1.21}, {"state": "the path's start", "is": "a minimum", "energy_eV": 0.0, "lengths_Å": {"Si49–F84": 2.31, "Ge48–F84": 1.83, "Si49–Ge41": 2.37, "Ge48–Ge41": 4.13}}, {"state": "the saddle", "is": "a saddle", "energy_eV": 0.58, "lengths_Å": {"Si49–F84": 1.68, "Ge48–F84": 2.13, "Si49–Ge41": 2.72, "Ge48–Ge41": 4.12}, "angles_deg": {"Ge48–F84–Si49": 130, "Ge41–Si49–F84": 80}, "imaginary_wavenumber_per_cm": 68, "bonded_neighbours_Å": {"Ge41": "Si50 2.39, Si37 2.40, Si34 2.41, Si49 2.72", "Ge48": "F84 2.13, Si36 2.36, Si56 2.38, Si33 2.39", "Si49": "F83 1.58, F73 1.58, F81 1.59, F84 1.68, Ge41 2.72", "F84": "Si49 1.68, Ge48 2.13"}, "loewdin_charges_e": {"Ge41": -0.28, "Ge48": 0.25, "Si49": 1.93, "F84": -0.43, "mean of all atoms": 0.04}, "gap_eV": {"r²SCAN+rVV10": 1.35, "HSE06-D3(BJ)": 1.78}, "dipole_e_Å": -1.23}, {"state": "the path's end", "is": "a minimum", "energy_eV": -0.51, "lengths_Å": {"Si49–F84": 1.56, "Ge48–F84": 3.96, "Si49–Ge41": 4.35, "Ge48–Ge41": 3.09}, "bonded_neighbours_Å": {"Ge41": "Si37 2.41, Si34 2.43, Si50 2.50", "Ge48": "Si36 2.40, Si33 2.42, Si56 2.50", "Si49": "F73 1.55, F84 1.56, F83 1.57, F81 1.57", "F84": "Si49 1.56"}, "loewdin_charges_e": {"Ge41": -0.05, "Ge48": -0.07, "Si49": 2.15, "F84": -0.46, "mean of all atoms": 0.04}, "gap_eV": {"r²SCAN+rVV10": 0.85, "HSE06-D3(BJ)": 1.26}, "dipole_e_Å": -0.95}, {"state": "the surface after the step", "is": "a minimum", "lengths_Å": {"Ge48–Ge41": 3.09}, "bonded_neighbours_Å": {"Ge41": "Si37 2.41, Si34 2.43, Si50 2.50", "Ge48": "Si36 2.41, Si33 2.43, Si56 2.50"}, "loewdin_charges_e": {"Ge41": -0.06, "Ge48": -0.06, "mean of all atoms": 0.04}, "gap_eV": {"r²SCAN+rVV10": 0.82, "HSE06-D3(BJ)": 1.24}, "band_edges_from_the_vacuum_eV": {"r²SCAN+rVV10": {"highest_filled": -6.83, "lowest_empty": -6.0}, "HSE06-D3(BJ)": {"highest_filled": -7.18, "lowest_empty": -5.94}}, "dipole_e_Å": -1.03}, {"state": "the leaving gas", "is": "a molecule of SiF₄", "lengths_Å": {"Si49–F84": 1.56}, "bonded_neighbours_Å": {"Si49": "F83 1.56, F84 1.56, F81 1.56, F73 1.56", "F84": "Si49 1.56"}, "loewdin_charges_e": {"Si49": 2.19, "F84": -0.47, "mean of all atoms": 0.06}, "homo_lumo_gap_eV": {"r²SCAN+rVV10": 10.51, "HSE06-D3(BJ)": 11.53}}]}, "structures": {"about": "Positions in Å of the reacting groups and the atoms that hold them, with the vacuum along +z. The minima and saddles are r²SCAN+rVV10's. The slab is periodic in its plane, so two bonded atoms may be printed a cell apart.", "the path's start": "Si33 0.01 5.49 12.46; Si34 2.74 8.23 12.43; Si36 2.73 2.63 12.20; Si37 5.35 5.40 12.35; Ge41 4.15 6.88 13.81; Ge48 1.33 3.86 13.66; Si49 2.77 6.49 15.69; Si50 6.04 7.75 14.97; Si56 0.46 2.12 15.03; F73 3.32 5.67 16.90; F81 1.22 6.20 15.47; F83 2.72 8.01 16.19; F84 2.75 4.43 14.67", "the saddle": "Si33 -0.04 5.53 12.44; Si34 2.76 8.15 12.50; Si36 2.76 2.67 12.20; Si37 5.37 5.47 12.35; Ge41 4.04 6.70 13.94; Ge48 1.16 3.78 13.54; Si49 2.73 5.59 16.04; Si50 5.94 7.71 14.96; Si56 0.40 2.07 15.01; F73 2.02 4.74 17.18; F81 1.56 6.60 15.66; F83 3.95 6.15 16.86; F84 2.67 4.31 14.95", "the path's end": "Si33 0.01 5.48 12.47; Si34 2.67 8.14 12.47; Si36 2.76 2.76 12.26; Si37 5.39 5.39 12.26; Ge41 3.86 6.48 13.77; Ge48 1.68 4.29 13.77; Si49 1.37 6.05 17.32; Si50 5.79 7.51 14.98; Si56 0.64 2.36 14.98; F73 0.73 6.63 18.61; F81 0.25 5.64 16.29; F83 2.31 7.09 16.64; F84 2.19 4.77 17.66"}, "run_times": ["r²SCAN+rVV10 relaxation, with the learned potential PET-MAD choosing the steps, 12 runs (79 to 84 atoms): 29 to 140 s each on 16 vCPUs (AMD EPYC).", "r²SCAN+rVV10 single point, with a search for lower electronic states, 16 runs (79 to 84 atoms): 50 to 245 s each on 16 vCPUs (AMD EPYC, Intel Xeon).", "search for the lowest product with the learned potential PET-MAD and D3(BJ), 3 runs (82 to 84 atoms): 199 to 293 s each on 16 vCPUs (AMD EPYC).", "r²SCAN+rVV10 relaxation of a molecule in the DFT code, with the learned potential PET-MAD choosing the steps, 3 runs (2 to 5 atoms): 16 to 36 s each on 8 vCPUs (AMD EPYC).", "r²SCAN+rVV10 single point of a molecule in the DFT code, with a search for lower electronic states, 3 runs (2 to 5 atoms): 18 to 33 s each on 8 vCPUs (AMD EPYC).", "relaxations with the learned potential PET-MAD and D3(BJ) (84 atoms): 178 s on 8 vCPUs (AMD EPYC).", "search for the step's paths with the learned potential PET-MAD and D3(BJ) (84 atoms): 1,510 s on 16 vCPUs (AMD EPYC).", "starts for a second search with the learned potential PET-MAD and D3(BJ) (84 atoms): 332 s on 8 vCPUs (AMD EPYC).", "searches for saddles and their ends with a learned potential, and not DFT (84 atoms): 51 s on one shared H100.", "single points on a second search's paths with the learned potential PET-MAD and D3(BJ) (84 atoms): 72 s on 4 vCPUs (AMD EPYC).", "r²SCAN+rVV10 search for saddles and their ends in the DFT code, with the learned potential PET-MAD choosing the steps (84 atoms): 1,991 s on 16 vCPUs (AMD EPYC).", "first guesses at the step's saddles with the learned potential PET-MAD and D3(BJ) (84 atoms): 263 s on 16 vCPUs (AMD EPYC).", "relaxations with a learned potential, and not DFT (79 atoms): 5 s on one shared H100.", "checks of the proposed structures with the learned potential PET-MAD and D3(BJ) (84 atoms): 33 s on 8 vCPUs (Intel Xeon).", "rev-vdW-DF2 single point of a molecule in the DFT code, with a search for lower electronic states (5 atoms): 17 s on 8 vCPUs (AMD EPYC).", "RPBE single point of a molecule in the DFT code, with a search for lower electronic states (5 atoms): 10 s on 8 vCPUs (AMD EPYC).", "HSE06-D3(BJ) single point of a molecule in the DFT code, with a search for lower electronic states (5 atoms): 16 s on 8 vCPUs (AMD EPYC).", "rev-vdW-DF2 single point, with a search for lower electronic states (84 atoms): 97 s on 16 vCPUs (AMD EPYC).", "RPBE single point, with a search for lower electronic states (84 atoms): 59 s on 16 vCPUs (AMD EPYC).", "HSE06-D3(BJ) single point, with a search for lower electronic states (84 atoms): 17 s on one H100.", "rev-vdW-DF2 single points on 3 structures in the DFT code, with a search for lower electronic states (84 atoms): 243 s on 16 vCPUs (AMD EPYC).", "RPBE single points on 3 structures in the DFT code, with a search for lower electronic states (84 atoms): 212 s on 16 vCPUs (AMD EPYC).", "HSE06-D3(BJ) single points on 3 structures in the DFT code, with a search for lower electronic states (84 atoms): 49 s on one H100.", "r²SCAN+rVV10 force constants by finite differences in the DFT code, 4 runs (79 to 84 atoms): 517 to 961 s each on 16 vCPUs (AMD EPYC).", "r²SCAN+rVV10 force constants by finite differences in the DFT code (5 atoms): 86 s on 8 vCPUs (AMD EPYC).", "single points of a molecule or a capped cluster in HSE06-D3(BJ), ωB97M-V, r²SCAN+rVV10, in a triple-zeta basis, in the DFT code, 3 runs (34 atoms): 44 to 64 s each on 16 vCPUs (AMD EPYC).", "single points of a molecule or a capped cluster in HSE06-D3(BJ), ωB97M-V, r²SCAN+rVV10, in a triple-zeta basis, in the DFT code, 2 runs (5 to 29 atoms): 4 to 56 s each on 8 vCPUs (AMD EPYC)."]}